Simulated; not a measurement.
{"formula": "Cd2Ge2As3P", "space_group": "C2", "property": "point defect", "of": {"defect": "Ge vacancy"}, "method": {"name": "HSE06 supercell at one k-point, with the atoms held where r²SCAN+rVV10 left them after a search in PBEsol, and corrected for its size", "program": "VASP 6.6.1, with our DFT code for the band gap and the permittivities, and pydefect 0.10.1 for the correction", "known_error": "This sort of defect wasn't checked systematically, but donors' levels deeper than 0.1 eV were 0.3 eV from measured ones on average, and anion vacancies' 0.5 eV."}, "caution": "Some of these results are doubtful; see the notes after them.", "structure": {"cell": {"a": 12.538, "b": 5.921, "c": 5.879, "beta": 117.47}, "sites": [["Cd", "4c", 0.1205, 0, 0.8608], ["Ge", "4c", 0.1236, 0.5125, 0.3781], ["As", "2a", 0, 0.2878, 0], ["As", "4c", 0.2505, 0.2608, 0.7244], ["P", "2b", 0, 0.7225, 0.5]], "relaxed_in": "r²SCAN+rVV10", "starting_structure": "a calculated one from the Open Quantum Materials Database"}, "values": {"host_band_gap_eV": 0.82, "stable_charges": [2, 0], "further_charges_may_be_stable": true, "transition_levels": [{"charges": "+2/0", "above_valence_band_eV": 0.04, "below_conduction_band_eV": 0.78}]}, "ground_state": {"method": "r²SCAN+rVV10", "program": "our DFT code", "energy_above_hull_meV_per_atom": 2, "magnetic_order": "none"}, "notes_on_the_results": {"notes": ["Charges from +2 to −4 were calculated, in a supercell of 48 atoms whose images lie 10.9 Å apart. There, at one mean-value k-point, away from Γ, VASP relaxed 43 defect structures with PBEsol, and then, with r²SCAN+rVV10, the best at each charge that the defect held. A relaxation stops, often at its first step in the second functional, once it is predicted to gain under 4 meV more in the first or 8 meV in the second, and that gain is counted. One that runs out of steps may have up to 50 meV left. The size correction (after Kumagai and Oba) uses a static permittivity of 13.7 to 14.2 by axis, from our DFT code's perturbation theory with r²SCAN. That functional gives this crystal a direct gap of only 0.45 eV, so the permittivity is a rough one, from a coarse k-mesh that avoids the points of high symmetry.", "VASP then ran HSE06 on four of the defect's structures and on the perfect cell, with the atoms held. Those are the states that were stable in r²SCAN or might become so, and the hybrid hasn't tested any other charge. The valence-band top is the perfect cell's highest level, moved by r²SCAN's step from its k-point to the true top, and the gap of 0.8 eV is HSE06's by our DFT code.", "A hybrid can put a charge's structures and spins in another order than r²SCAN+rVV10 does, and tends to favour bonds between anions. So any other one that r²SCAN+rVV10 had relaxed was to be repeated too, if by r²SCAN+rVV10's differences of energy it would come within 0.2 eV of being stable in HSE06, within 0.5 eV at a charge that HSE06 hadn't yet run, or within 0.8 eV where it has more such bonds than r²SCAN+rVV10's choice. That added two runs, at a charge of +2 and −2, but none of them changes the stable states.", "As the Fermi level rises through the gap, the defect's charge goes from +2 to 0. (+2/0) lies 0.04 eV above the valence-band top and 0.78 eV below the conduction-band bottom. It takes more than one electron at once, and there the charge +1 lies at most 0.04 eV higher (which is what a free hole adds to the charge of 0), so the size of any negative U isn't known. No negative state was found to be stable in the gap (though the crossing (0/−1) lies only 0.41 eV inside the conduction band).", "Counting from the valence-band top, the study from r²SCAN+rVV10's energies, in the same gap, has no level in the gap.", "At a charge of 0, one As atom nearby moves 2.2 Å, into the empty site, and then has 1 P at 2.35 Å and 2 As at 2.47 Å. At a charge of +2, one As atom nearby moves 2.1 Å, into the empty site, and then has 1 P at 2.35 Å and 2 As at 2.46 Å.", "At a charge of −2 or above, the vacancy's holes can bond the anions around it in many ways. So further starting structures brought those anions together, or moved one towards the empty site. The most promising new structures, if any, were also relaxed in r²SCAN+rVV10, and count where it finds them clearly lower. A still lower one isn't ruled out. That near the valence-band top, and at so high a charge, (+2/0) may not lie in the gap at all, given the error of the correction for the cell's size.", "At a charge of 0 and +2 it has in effect become As on Ge's site beside a vacancy of As. No barrier to that change was calculated, so a plain vacancy may persist, with other levels. Only the nearest neighbours are listed, so longer bonds may be left out.", "The remaining notes are on the crystal's structure and ground state.", "In r²SCAN+rVV10, a gap as narrow as this crystal's is often half the real one, or less."]}, "run_times": {"this_property": ["Our DFT code, r²SCAN single point, 2 runs (8 atoms): 12 s (48 k-points) and 16 s (200 k-points) on 4 vCPUs (Intel Xeon 6975P-C).", "Our DFT code, r²SCAN single point with band energies, 3 runs (8 atoms): from 11 s (135 k-points, bands at 5 k-points) to 31 s (135 k-points, bands at 172 k-points) on 4 vCPUs, summing to 60 s.", "Our DFT code, HSE06 single point with band energies (8 atoms, 75 k-points, bands at 2 k-points): 69 s on 16 vCPUs (AMD EPYC).", "Our DFT code, r²SCAN DFPT permittivity and Born charges with their ground state (8 atoms, 50 k-points): 1.9 min on 16 vCPUs (AMD EPYC).", "Our DFT code, r²SCAN DFPT Γ-point phonons with their ground state (8 atoms, 50 k-points): 13 min on 16 vCPUs (AMD EPYC).", "pydefect, finite-size charge corrections, 47 runs: 2 to 4 s each on 4 vCPUs, summing to 2.1 min.", "Its runs, timed or not, include those on the perfect crystal, and the semilocal search for the defect's structures."]}}